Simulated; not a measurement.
{"formula": "CsSm(CO3)2", "space_group": "C2/c", "property": "point defect", "of": {"defect": "Zr on Sm's site"}, "method": {"name": "HSE06 supercell at one k-point, with the atoms held where r²SCAN left them after a search in PBEsol, and corrected for its size", "program": "VASP 6.6.1, with our DFT code for the band gap and the permittivities, and pydefect 0.10.1 for the correction"}, "notes": ["Charges from +1 to −1 were calculated, in a supercell of 80 atoms whose images lie 9.5 Å apart. There, at one mean-value k-point, away from Γ, VASP relaxed ten defect structures with PBEsol, and then, with r²SCAN, the best at each charge that the defect held. A relaxation stops, often at its first step in the second functional, once it is predicted to gain under 4 meV more in the first or 8 meV in the second, and that gain is counted. One that runs out of steps may have up to 50 meV left. The size correction (after Kumagai and Oba) uses a static permittivity of 7.7 to 8.0 by axis.", "Where Zr has a partly filled d or f shell, its levels are less sure, since its structures and spins come from semilocal functionals, and a hybrid too can misplace such a shell.", "Only the nearest neighbours are listed, so longer bonds may be left out.", "The remaining notes are on the crystal's structure and ground state.", "Sm is calculated as trivalent, with its 4f electrons held in the core, so their moment and levels are left out. Its PAW file is pslibrary's, regenerated with an added f projector that was set by agreement with VASP.", "Sm's empty 4f level may really lie below the conduction band, and narrow the gap.", "The gap in r²SCAN is usually too narrow, unless a real 4f level lies inside it."], "caution": "Some of these results are doubtful; see the notes after them.", "values": {"host_band_gap_eV": 6.05, "stable_charges": [1, 0], "transition_levels": [{"charges": "+1/0", "above_valence_band_eV": 4.3, "below_conduction_band_eV": 1.74}]}, "structure": {"cell": {"a": 9.132, "b": 9.396, "c": 7.411, "beta": 111.13}, "sites": [["Cs", "4e", 0, 0.1, 0.25], ["Sm", "4e", 0, 0.5951, 0.25], ["C", "8f", 0.2207, 0.3739, 0.2401], ["O", "8f", 0.0855, 0.3811, 0.0971], ["O", "8f", 0.1779, 0.2202, 0.753], ["O", "8f", 0.2438, 0.4671, 0.3742]], "relaxed_in": "r²SCAN", "starting_structure": "a calculated one from the Alexandria database"}, "ground_state": {"method": "r²SCAN", "program": "our DFT code", "energy_above_hull_meV_per_atom": 13, "magnetic_order_without_4f_moments": "none"}, "notes_on_the_results": {"notes": ["VASP then ran HSE06 on three of the defect's structures and on the perfect cell, with the atoms held. Those are the states that were stable in r²SCAN or might become so, with any other spin that lay lowest in PBEsol but that neither of the two could hold, and the hybrid hasn't tested any other charge. The valence-band top is the perfect cell's highest level, moved by r²SCAN's step from its k-point to the true top, and the gap of 6.0 eV is HSE06's by our DFT code. The 4f electrons of Sm are held in the core, so any band edge, level or trapping that they would bring is left out.", "As the Fermi level rises through the gap, the defect's charge goes from +1 to 0. (+1/0) lies 4.30 eV above the valence-band top and 1.74 eV below the conduction-band bottom. No negative state was found to be stable in the gap (though the crossing (0/−1) lies only 0.41 eV inside the conduction band).", "Counting from the valence-band top, the study from r²SCAN's energies, in the same gap, has (+1/0) at 4.30 eV.", "At a charge of +1, it has 8 O at 2.19 to 2.37 Å, where Sm had 8 O at 2.37 to 2.56 Å. At a charge of 0, with one unpaired electron and 85% of the atoms' spin on one Zr, it has 8 O at 2.29 to 2.48 Å, where Sm had 8 O at 2.37 to 2.56 Å.", "HSE06 often makes so wide a gap too narrow, by a few tenths of an eV or, in the widest, by over 2 eV, so levels may lie further from one edge or both than is given, and one just inside the true gap may be missed.", "The remaining notes are on the crystal's structure and ground state.", "The crystal lies 13 meV per atom above another structure of this formula, one built by analogy with a form of CsPrC₂O₆, in space group P-1."], "on_the_method": {"known_error": "Twenty donors' levels were 0.13 eV from measured ones on average, but the eight deeper than 0.1 eV were 0.3 off and the worst 1.2."}}, "run_times": {"this_property": ["Our DFT code, r²SCAN single point (20 atoms, 36 k-points): 16 s on 4 vCPUs (Intel Xeon).", "Our DFT code, HSE06 single point with band energies (20 atoms, 18 k-points, bands at 1 k-point): 37 s on 16 vCPUs (AMD EPYC).", "Our DFT code, r²SCAN single point with band energies (20 atoms, 63 k-points, bands at 4 k-points): 33 s on 4 vCPUs (Intel Xeon).", "Our DFT code, r²SCAN DFPT Γ-point phonons, permittivity and Born charges with their ground state (20 atoms, 36 k-points): 3.6 min on 16 vCPUs (AMD EPYC).", "pydefect, finite-size charge corrections, 12 runs: 2 to 4 s each on 4 vCPUs, summing to 32 s.", "Its runs, timed or not, include those on the perfect crystal, and the semilocal search for the defect's structures."]}}